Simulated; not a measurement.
{"formula": "CeCo3B2", "space_group": "P6/mmm", "property": "relaxed structure and ground state", "method": {"name": "vdW-DF-cx", "program": "VASP 6.6.1", "in_general": "The crystal is relaxed with density functional theory in VASP, a plane-wave PAW code, using vdW-DF-cx, a nonlocal van der Waals functional, with spin. DFT starts from a learned potential's guess (PET-MAD or PET-OMat) where that lies near the starting structure, and from the starting structure too where the guess goes far. A few collinear magnetic orders are tried wherever a moment survives, and the relaxation keeps the starting symmetry unless such an order lowers it. All this is at 0 K, for perfectly ordered crystals, without zero-point energy, spin–orbit coupling or a Hubbard U. VASP gives the energies, forces and stresses, and our own optimiser moves the atoms and the cell, with the stress corrected for the finite cutoff."}, "notes": ["Ce's 4f electrons are in the valence. Functionals often place such levels poorly, and we haven't tested vdW-DF-cx on them."], "structure": {"cell": {"a": 4.992, "c": 3.005}, "sites": [["Ce", "1a", 0, 0, 0], ["Co", "3g", 0.5, 0, 0.5], ["B", "2c", "1/3", "2/3", 0]], "relaxed_in": "vdW-DF-cx", "starting_structure": "a measured one from the Crystallography Open Database", "before_relaxation": {"space_group": "P6/mmm", "cell": {"a": 5.061, "c": 3.038}, "sites": [["Ce", "1a", 0, 0, 0], ["Co", "3g", 0.5, 0, 0.5], ["B", "2c", "1/3", "2/3", 0]]}}, "values": {"volume_Å3_per_atom": 10.81, "density_g_per_cm3": 8.67, "formation_energy_eV_per_atom": -0.531, "band_gap_eV": 0.0, "magnetic_order": "none"}, "measured": ["Measured at an unlisted temperature: a = 5.061 Å and c = 3.038 Å (Monatshefte für Chemie 104, 1623, 1973; COD 1510931). The relaxed volume is 3.8% smaller."], "notes_on_the_results": {"notes": ["Relaxed CeCo₃B₂: space group P6/mmm, 6 atoms in the primitive cell, 10.81 Å³ per atom, 8.67 g/cm³", "Neighbours: Ce has 6 B at 2.88 Å, 12 Co at 2.91 Å and 2 Ce at 3.00 Å. Co has 4 B at 2.08 Å, 4 Co at 2.50 Å and 4 Ce at 2.91 Å. B has 6 Co at 2.08 Å and 3 Ce at 2.88 Å [BCo₆Ce₃ tricapped trigonal prism].", "Formation energy: −0.531 eV per atom, from fcc Ce (space group Fm-3m), ferromagnetic hcp Co (space group P6_3/mmc) and α-rhombohedral B (space group R-3m).", "Magnetism: no moments. No lower state came from starting with parallel or opposed spins.", "Band gap (vdW-DF-cx): none, so it is a metal. The density of states at the Fermi level, averaged over about 0.1 eV, is 0.47 per eV per atom."]}, "run_times": {"this_calculation": ["VASP, vdW-DF-cx single point, 17 runs: from 56 s (6 atoms, 539 k-points, light settings) to 15 min (12 atoms, 264 k-points, spin-polarised, light settings) on 16 vCPUs, summing to 98 min.", "The learned potential PET-OMat, finite-difference Hessian to precondition DFT's relaxation (6 atoms): 9 s on 4 vCPUs (Intel Xeon).", "VASP, vdW-DF-cx relaxation (6 atoms, 360 k-points, 4 steps): 6.2 min on 16 vCPUs (AMD EPYC).", "VASP, vdW-DF-cx single point with band energies (6 atoms, 832 k-points, bands at 180 k-points): 3.9 min on 16 vCPUs (Intel Xeon).", "Together these used 29 vCPU-hours."]}}